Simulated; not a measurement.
{"material": "amorphous SiO₂/largely crystalline HfO₂ with an oxide layer of 50% P and 50% Zr", "family": "dipole layers between amorphous silica and largely crystalline hafnia", "design": {"dopant": "Zr", "codopant": "P", "share": 50}, "added_cations_1e14_per_cm2": {"P": 3.63, "Zr": 3.63}, "method": "Learned potentials made this structure. NEP89 quenched the two films, and PET-MAD relaxed them, and then, with every mass set to 25 u, melted the middle of the stack at 5000 K, held it at 3200 K for 4.5 ps, cooled it to 1400 K in 9 ps and then to 100 K, and relaxed it. r²SCAN at 500 eV (PAW, Γ point, dipole correction) then relaxed it for up to 12 steps, towards 0.12 eV/Å. Atoms tagged 0 stayed where the potentials put them, and those tagged 2 moved as one body. The undoped stacks' and crystalline oxides' values were calculated beforehand in the DFT code, with the same PAW files. A threshold shift is the vacuum step of a blank, which is the same stack with a layer of HfO₂, less this stack's. In trials with P alone, no chain of bonds joined the silica to the hafnia in 3 of 16 cells. The shift of such a cell is that of two separate faces with the oxide between them, and not of a bonded gate stack.", "check_against_measurements": "This method missed its check: for six elements, differences between mean shifts were 0.32 V off, where 0.25 was allowed and predicting no change gives 0.44. That supports a large change's direction, and not its size. The other quantities are unchecked. No measured shift was compared for P. No measured shift was compared for Zr.", "limits": "There is no silicon channel, gate metal or fixed charge, and the layer was put at the interface by hand. The potentials have no explicit long-range electrostatics. PET-MAD's energies favour large dipoles more than r²SCAN's do, so it probably exaggerates differences between layers. The slab's free faces can set its gap. The melt's height is fixed by an assumed volume for each oxide, which the added thickness mostly repeats.", "note": "This is one small glass. Its step scatters from glass to glass by 0.6 to 1.2 V, depending on the layer, so only the mean of many is a prediction. A state's shares are as the DFT code divides it among the atoms, and another division would give other shares.", "zero_of_the_shifts": "The blank only adds HfO₂ to HfO₂, which should shift nothing, yet its vacuum step lies 0.26 ± 0.05 V from that of the stack with no layer, for an unknown cause. So the zero of these shifts is unsure by about that much, and those from the blank were mostly more negative than the measured ones.", "threshold_shift_of_all_cells_V": {"mean": -0.347, "standard_error": 0.082, "cells": 127, "mean_from_the_stack_with_no_layer": -0.082}, "r2SCAN": {"vacuum_step_hafnia_less_silica_eV": -1.921, "slab_gap_eV": 4.064, "highest_filled_state_shares": {"O": 0.96, "Si": 0.03, "Hf": 0.0, "P": 0.0, "Zr": 0.01}, "lowest_empty_state_shares": {"O": 0.32, "Si": 0.0, "Hf": 0.12, "P": 0.01, "Zr": 0.53}, "threshold_shift_V": 0.654, "largest_force_left_eV_per_angstrom": 0.117, "dopants": {"P": {"effective_coordination_number": 3.9, "oxygen_bond_angstrom": 1.539, "share_of_its_oxygens_on_Si": 0.13, "share_of_its_oxygens_on_Hf": 0.27}, "Zr": {"effective_coordination_number": 5.2, "oxygen_bond_angstrom": 2.072, "share_of_its_oxygens_on_Si": 0.21, "share_of_its_oxygens_on_Hf": 0.37}}, "Si_O_Si_bridges": 45, "oxygens_on_one_Si": 6, "O_O_bonds": 0}, "structure_from_the_learned_potentials": {"cell_angstrom": [10.5, 10.5, 30.0], "elements": "O O Si O O O O O O Si Si O Si Si Si O O O Si O O O Si O O O Si Si O O Si O O O Si O Si O O Si O O O O O Si O Si O Si Si O O Si Si Si O O O O O Si O O O O Si Si O O O O Hf O O Hf Hf O O Hf O O O Hf O O O O O O O O O Hf O O O Hf Hf O O Hf O Hf O O Hf O Hf O Hf O O O Hf O Hf Hf O O O O O Hf Hf O Hf Hf Hf Hf O O O O O O Hf O O O O Hf O O P O O Zr Zr O P P O Zr O O Zr O O O P O O O O O O O O O", "tags": "01111011100000101111101111100001011011100010001001100011011011101101010121122121111122211211222211222111122221212111122222112112111111221122222211111111111111111111111111", "positions_angstrom": [[4.499, 5.243, 8.188], [2.044, 2.629, 9.779], [6.367, 4.623, 11.598], [6.216, 9.164, 14.086], [5.244, 6.934, 12.713], [5.368, 9.921, 8.018], [6.804, 6.085, 15.067], [9.808, 10.242, 10.472], [10.399, 5.574, 10.637], [0.792, 3.009, 8.839], [7.914, 2.068, 6.564], [8.447, 5.785, 8.698], [2.76, 0.124, 5.824], [0.438, 2.083, 6.054], [8.863, 6.145, 10.239], [2.792, 8.955, 5.411], [1.784, 6.585, 12.258], [8.751, 7.78, 10.289], [1.086, 7.936, 12.804], [5.528, 3.776, 15.688], [1.679, 9.319, 12.159], [0.823, 3.657, 5.669], [5.059, 7.982, 11.512], [6.175, 0.873, 10.004], [8.354, 9.691, 12.513], [8.377, 1.676, 11.473], [1.888, 2.371, 11.38], [3.788, 9.513, 8.212], [1.086, 4.467, 8.12], [6.609, 2.054, 5.559], [2.963, 7.455, 6.241], [4.605, 7.365, 10.063], [4.731, 3.863, 5.934], [6.41, 3.138, 11.0], [4.164, 5.814, 9.707], [4.02, 1.155, 5.406], [1.473, 5.406, 11.186], [10.092, 7.992, 12.293], [6.404, 8.86, 11.361], [8.201, 5.135, 7.241], [9.337, 1.757, 5.811], [6.716, 5.608, 6.672], [0.491, 1.68, 11.834], [8.079, 3.522, 7.268], [2.84, 0.066, 7.443], [6.01, 0.874, 8.434], [7.709, 5.477, 11.202], [5.057, 2.26, 6.092], [9.622, 5.495, 6.47], [9.779, 1.363, 10.812], [6.788, 1.64, 11.288], [3.342, 8.028, 7.718], [1.396, 0.926, 5.364], [5.08, 5.308, 6.659], [2.955, 10.029, 11.372], [6.641, 4.528, 14.749], [7.493, 1.018, 7.755], [2.956, 1.155, 11.709], [5.006, 5.044, 10.838], [1.676, 6.366, 6.258], [2.576, 5.624, 10.004], [6.751, 9.76, 12.705], [9.953, 2.55, 9.668], [4.261, 6.503, 5.861], [3.218, 9.778, 9.772], [6.276, 4.338, 13.195], [0.707, 5.04, 6.608], [9.208, 8.959, 11.338], [0.707, 1.94, 7.636], [1.797, 3.94, 11.909], [5.08, 1.998, 7.705], [6.235, 0.809, 12.559], [9.138, 4.768, 23.097], [4.294, 2.475, 18.721], [3.694, 6.442, 15.021], [3.886, 2.181, 24.203], [7.386, 2.182, 24.205], [7.397, 2.769, 19.102], [5.635, 6.13, 24.578], [2.116, 9.025, 19.17], [2.084, 10.311, 20.821], [7.407, 8.053, 18.955], [0.36, 7.963, 19.033], [9.139, 9.014, 19.306], [0.382, 8.904, 22.821], [9.139, 3.326, 24.627], [3.886, 8.904, 22.818], [3.962, 5.04, 18.994], [5.609, 2.411, 20.878], [3.89, 6.182, 22.619], [7.27, 5.232, 19.136], [9.76, 7.923, 16.347], [7.38, 8.902, 22.82], [9.13, 10.016, 23.104], [7.384, 6.184, 22.619], [9.131, 0.882, 24.577], [2.185, 4.993, 20.904], [0.398, 6.477, 20.524], [5.634, 10.02, 23.107], [7.39, 3.653, 22.811], [2.135, 3.323, 24.621], [0.37, 1.241, 20.434], [2.172, 2.286, 20.355], [5.719, 3.868, 19.498], [9.162, 5.105, 20.95], [0.386, 6.184, 22.618], [5.638, 4.77, 23.096], [5.634, 0.885, 24.584], [0.383, 7.427, 24.207], [0.155, 0.018, 18.737], [3.884, 7.428, 24.207], [2.158, 1.431, 17.435], [9.13, 8.572, 24.632], [5.578, 5.137, 21.046], [9.067, 3.98, 19.28], [2.125, 7.617, 20.796], [7.287, 6.63, 20.526], [0.384, 2.18, 24.201], [2.134, 6.128, 24.574], [3.888, 3.652, 22.809], [2.134, 0.881, 24.574], [0.382, 0.933, 22.618], [0.967, 7.694, 14.448], [7.374, 1.287, 20.579], [7.38, 7.428, 24.208], [0.159, 2.625, 18.644], [2.135, 3.824, 19.063], [2.134, 10.015, 23.102], [5.415, 8.519, 18.451], [3.769, 6.423, 20.523], [5.442, 7.577, 20.337], [9.117, 7.602, 20.771], [9.114, 10.296, 20.906], [4.09, 9.159, 12.106], [3.892, 0.933, 22.62], [2.134, 8.571, 24.63], [4.046, 1.016, 20.44], [0.502, 5.067, 19.062], [7.381, 0.934, 22.621], [0.386, 3.653, 22.807], [5.631, 8.574, 24.636], [2.138, 4.767, 23.096], [9.134, 6.13, 24.576], [5.637, 3.328, 24.622], [9.416, 4.361, 15.863], [5.743, 10.429, 20.986], [9.22, 2.373, 20.736], [3.381, 6.138, 16.871], [5.436, 7.421, 14.688], [10.343, 3.136, 15.84], [0.286, 7.076, 15.724], [7.153, 0.424, 17.286], [6.18, 1.556, 17.044], [10.438, 1.41, 16.982], [2.473, 9.42, 17.046], [1.042, 0.361, 15.602], [4.293, 2.494, 16.664], [1.424, 6.625, 16.649], [8.206, 3.962, 14.975], [8.975, 4.634, 17.27], [2.377, 0.282, 16.384], [7.6, 0.202, 18.802], [10.136, 5.616, 15.214], [6.457, 9.616, 16.958], [4.063, 10.03, 19.052], [3.411, 7.508, 18.668], [2.919, 4.032, 17.002], [5.151, 7.311, 16.908], [8.525, 0.708, 16.622], [3.633, 0.769, 15.637]]}, "structure_after_r2SCAN": {"cell_angstrom": [10.5, 10.5, 30.0], "elements": "O O Si O O O O O O Si Si O Si Si Si O O O Si O O O Si O O O Si Si O O Si O O O Si O Si O O Si O O O O O Si O Si O Si Si O O Si Si Si O O O O O Si O O O O Si Si O O O O Hf O O Hf Hf O O Hf O O O Hf O O O O O O O O O Hf O O O Hf Hf O O Hf O Hf O O Hf O Hf O Hf O O O Hf O Hf Hf O O O O O Hf Hf O Hf Hf Hf Hf O O O O O O Hf O O O O Hf O O P O O Zr Zr O P P O Zr O O Zr O O O P O O O O O O O O O", "tags": "01111011100000101111101111100001011011100010001001100011011011101101010121122121111122211211222211222111122221212111122222112112111111221122222211111111111111111111111111", "positions_angstrom": [[4.499, 5.243, 8.188], [2.069, 2.628, 9.748], [6.515, 4.782, 11.559], [6.367, 9.387, 13.963], [5.641, 7.034, 12.515], [5.368, 9.921, 8.018], [7.355, 6.336, 14.785], [9.988, 10.275, 10.409], [10.501, 5.632, 10.597], [0.792, 3.009, 8.839], [7.914, 2.068, 6.564], [8.447, 5.785, 8.698], [2.76, 0.124, 5.824], [0.438, 2.083, 6.054], [8.978, 6.214, 10.184], [2.792, 8.955, 5.411], [1.871, 6.623, 12.274], [8.908, 7.851, 10.19], [1.232, 8.036, 12.728], [6.03, 4.2, 15.707], [1.798, 9.407, 12.082], [0.823, 3.657, 5.669], [5.249, 8.099, 11.378], [6.116, 1.044, 9.997], [8.479, 9.72, 12.426], [8.454, 1.605, 11.384], [1.978, 2.412, 11.356], [3.788, 9.513, 8.212], [1.086, 4.467, 8.12], [6.609, 2.054, 5.559], [2.963, 7.455, 6.241], [4.752, 7.407, 9.982], [4.731, 3.863, 5.934], [6.715, 3.326, 10.915], [4.252, 5.856, 9.694], [4.02, 1.155, 5.406], [1.563, 5.465, 11.17], [10.229, 8.045, 12.231], [6.492, 9.113, 11.185], [8.201, 5.135, 7.241], [9.337, 1.757, 5.811], [6.716, 5.608, 6.672], [0.581, 1.723, 11.82], [8.079, 3.522, 7.268], [2.84, 0.066, 7.443], [6.01, 0.874, 8.434], [7.842, 5.66, 11.215], [5.057, 2.26, 6.092], [9.622, 5.495, 6.47], [9.888, 1.377, 10.784], [6.882, 1.792, 11.2], [3.342, 8.028, 7.718], [1.396, 0.926, 5.364], [5.08, 5.308, 6.659], [3.089, 10.093, 11.35], [7.098, 4.774, 14.605], [7.493, 1.018, 7.755], [3.077, 1.221, 11.683], [5.096, 5.079, 10.829], [1.676, 6.366, 6.258], [2.665, 5.713, 10.003], [6.887, 9.95, 12.563], [9.976, 2.6, 9.683], [4.261, 6.503, 5.861], [3.284, 9.808, 9.764], [6.483, 4.441, 13.156], [0.707, 5.04, 6.608], [9.359, 9.005, 11.258], [0.707, 1.94, 7.636], [1.897, 3.987, 11.868], [5.08, 1.998, 7.705], [6.35, 0.995, 12.507], [9.737, 5.279, 22.812], [4.84, 2.86, 18.492], [4.097, 6.68, 14.833], [4.485, 2.692, 23.918], [7.985, 2.693, 23.92], [7.973, 3.178, 18.83], [6.234, 6.641, 24.292], [2.716, 9.45, 18.898], [2.68, 10.77, 20.528], [7.991, 8.456, 18.648], [0.966, 8.397, 18.771], [9.72, 9.422, 18.986], [0.981, 9.415, 22.536], [9.738, 3.836, 24.342], [4.485, 9.414, 22.533], [4.54, 5.448, 18.72], [6.193, 2.864, 20.595], [4.489, 6.693, 22.334], [7.875, 5.646, 18.859], [10.119, 8.122, 16.353], [7.979, 9.413, 22.534], [9.73, 10.527, 22.819], [7.983, 6.694, 22.334], [9.73, 1.393, 24.292], [2.768, 5.474, 20.632], [0.983, 6.942, 20.247], [6.233, 10.531, 22.822], [7.99, 4.164, 22.526], [2.734, 3.834, 24.335], [0.95, 1.663, 20.137], [2.743, 2.729, 20.125], [6.303, 4.297, 19.205], [9.73, 5.587, 20.678], [0.985, 6.695, 22.332], [6.238, 5.281, 22.811], [6.234, 1.396, 24.298], [0.982, 7.938, 23.922], [0.723, 0.43, 18.433], [4.484, 7.939, 23.922], [2.756, 1.708, 17.173], [9.729, 9.082, 24.346], [6.18, 5.594, 20.749], [9.65, 4.392, 19.03], [2.732, 8.091, 20.533], [7.885, 7.065, 20.223], [0.983, 2.691, 23.916], [2.733, 6.639, 24.288], [4.487, 4.163, 22.524], [2.733, 1.392, 24.289], [0.981, 1.444, 22.333], [1.229, 8.032, 14.375], [7.961, 1.721, 20.285], [7.98, 7.938, 23.923], [0.789, 3.024, 18.359], [2.676, 4.244, 18.843], [2.733, 10.526, 22.817], [5.996, 8.896, 18.113], [4.361, 6.869, 20.235], [6.026, 8.015, 20.011], [9.699, 8.069, 20.48], [9.718, 10.753, 20.605], [4.205, 9.165, 12.066], [4.491, 1.444, 22.335], [2.733, 9.082, 24.345], [4.634, 1.449, 20.146], [1.044, 5.485, 18.827], [7.981, 1.444, 22.336], [0.985, 4.164, 22.522], [6.23, 9.085, 24.351], [2.737, 5.278, 22.811], [9.734, 6.641, 24.29], [6.236, 3.838, 24.337], [9.882, 4.61, 15.578], [6.338, 10.885, 20.702], [9.823, 2.832, 20.452], [3.838, 6.454, 16.686], [5.864, 7.571, 14.479], [10.883, 3.457, 15.489], [0.637, 7.332, 15.64], [7.724, 0.818, 17.006], [6.711, 1.914, 16.795], [11.03, 1.781, 16.7], [3.05, 9.723, 16.722], [1.604, 0.71, 15.321], [4.78, 2.81, 16.463], [1.836, 6.867, 16.466], [8.657, 4.164, 14.727], [9.473, 4.836, 17.001], [2.951, 0.589, 16.076], [8.182, 0.608, 18.517], [10.501, 5.935, 14.988], [7.062, 9.994, 16.67], [4.662, 10.431, 18.757], [3.949, 7.901, 18.389], [3.377, 4.357, 16.815], [5.672, 7.594, 16.656], [9.09, 1.128, 16.341], [4.188, 1.111, 15.335]]}, "run_times": ["melt and quench of 2 cells with the learned potential PET-MAD, 64 runs (170 atoms): 2,089 to 5,265 s each on 4 vCPUs (AMD EPYC, Intel Xeon).", "r²SCAN relaxation, 128 runs (170 atoms): 126 to 1,198 s each on 16 vCPUs (AMD EPYC, Intel Xeon).", "HSE06 single point, 4 runs (170 atoms): 763 to 935 s each on 16 vCPUs (Intel Xeon)."]}